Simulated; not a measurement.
{"material": "amorphous Hf₇₀La₂₃Al₇ oxynitride with 43% N", "nominal_atomic_percent": {"Al": 2.77, "Hf": 27.75, "La": 9.12, "N": 25.95, "O": 34.4}, "how_its_cells_were_made": "The learned potential PET-MAD-S 1.6 cooled 6 melts of about 100 atoms (starting temperature 4400 to 4500 K) at 97 to 99 K/ps, with its pressure corrected to DFT's, to 45% of their starting temperature, and then to 300 K in a few ps. VASP, in r²SCAN+rVV10 without spin, then relaxed each glass's atoms and volume at 0 K. Springs kept the hot anions from pairing. So fast a quench leaves more disorder than a real glass has, and the composition may really crystallise or unmix.", "cell": "Number 2 of 6. One cell's values scatter about the glass's.", "atoms_in_the_cell": {"Al": 3, "Hf": 28, "La": 9, "N": 26, "O": 35}, "structure": {"method": "A learned potential's quench, last relaxed in r²SCAN+rVV10 by our DFT code.", "cubic_cell_side_angstrom": 11.273, "positions_angstrom": {"Al": [[7.43, 5.0, 1.26], [10.89, 3.87, 0.71], [11.25, 7.84, 8.57]], "Hf": [[3.38, 9.06, 4.21], [3.69, 4.25, 1.06], [6.32, 11.2, 3.87], [0.51, 8.27, 5.6], [3.87, 0.1, 1.34], [9.0, 5.1, 9.24], [10.05, 7.2, 0.34], [10.88, 5.22, 5.7], [10.04, 10.56, 9.79], [0.37, 2.3, 5.18], [10.53, 2.45, 8.44], [8.9, 2.03, 0.01], [8.57, 7.87, 3.9], [1.1, 6.21, 2.31], [8.0, 4.64, 4.18], [5.68, 3.32, 10.03], [7.4, 6.62, 6.5], [0.99, 11.17, 7.61], [9.27, 2.05, 3.25], [2.62, 3.39, 7.36], [6.14, 2.31, 1.74], [4.07, 0.08, 8.59], [6.01, 9.49, 6.39], [5.8, 7.42, 2.52], [3.47, 8.17, 7.95], [1.1, 1.83, 2.25], [7.7, 10.08, 1.38], [3.84, 2.68, 3.92]], "La": [[1.87, 5.46, 9.73], [2.97, 8.21, 0.22], [2.02, 1.81, 10.47], [6.42, 2.58, 6.32], [6.35, 7.4, 9.92], [4.1, 5.72, 5.51], [11.13, 10.01, 2.53], [9.25, 10.53, 6.1], [6.97, 11.25, 9.57]], "N": [[10.44, 2.25, 1.49], [10.77, 5.57, 1.35], [3.84, 2.17, 1.79], [3.62, 3.66, 10.29], [5.26, 9.75, 8.3], [7.64, 8.48, 5.67], [6.82, 1.95, 11.05], [11.23, 9.41, 7.33], [9.09, 11.21, 0.21], [7.98, 3.34, 2.09], [1.68, 0.26, 1.28], [9.0, 6.14, 5.13], [5.73, 4.32, 0.77], [6.88, 9.02, 3.02], [2.57, 6.03, 0.89], [10.02, 3.6, 10.35], [0.3, 0.58, 9.33], [10.89, 1.2, 6.72], [5.72, 1.89, 3.91], [6.5, 4.96, 5.57], [7.39, 6.13, 2.74], [5.94, 0.11, 1.76], [1.23, 3.9, 6.07], [10.19, 8.95, 4.48], [4.75, 10.23, 4.99], [10.35, 3.63, 4.32]], "O": [[1.71, 7.7, 9.02], [8.94, 1.45, 9.2], [5.38, 7.42, 6.92], [4.1, 7.26, 9.59], [3.56, 4.52, 3.29], [1.41, 3.46, 0.92], [7.0, 4.44, 9.09], [4.1, 3.2, 5.93], [2.63, 10.0, 8.2], [9.78, 4.2, 7.56], [5.2, 7.57, 0.7], [0.7, 7.97, 1.51], [2.74, 7.96, 6.02], [8.14, 6.77, 8.33], [2.67, 1.29, 7.71], [4.25, 7.3, 3.77], [3.18, 5.27, 7.71], [6.98, 0.02, 6.04], [1.12, 3.33, 8.84], [10.69, 8.74, 10.24], [3.56, 9.55, 2.23], [8.28, 6.03, 11.21], [1.48, 9.62, 4.33], [8.35, 0.15, 3.28], [8.1, 2.65, 4.88], [0.01, 6.77, 7.03], [0.74, 6.45, 4.38], [10.61, 6.39, 9.67], [8.64, 10.16, 8.44], [5.4, 1.71, 8.56], [11.01, 0.92, 3.66], [3.9, 0.04, 10.59], [2.07, 1.78, 4.12], [7.06, 9.32, 10.95], [9.24, 8.52, 1.7]]}}, "density": {"method": "The volume that VASP's r²SCAN+rVV10 gave after the learned potential's quench.", "known_error": "It was 4% from the measured density (root mean square) in 45 oxide glasses and dense films.", "g_per_cm3": 8.41}, "thermal_conductivity": {"method": "Calculated by the harmonic theory of Allen and Feldman, in r²SCAN+rVV10 without spin, by our plane-wave PAW DFT code. That relaxed the cell's atoms again at its volume, to 0.003 eV/Å, and found its force constants by perturbation theory, at 500 eV and Γ. They were interpolated to 4×4×4 wavevectors, with the long-ranged forces of the Born charges. A mode's diffusivity sums its couplings to the others by the heat flux, and we gave that sum's delta function a Gaussian's standard deviation of 1.1 meV, which is four spacings of the lower half of the modes. The modes have Bose–Einstein statistics, and the structure is frozen at every temperature. Anharmonicity, the long free paths of sound waves, any electrons' heat and a film's interfaces are left out.", "known_error": "It usually reads low, and it failed its check on films. For about 55 bulk oxide glasses at room temperature, it gave a median 0.8 of the measured value, and 0.65 to 1.1 for eight in ten. About a quarter of those were measured as diffusivities, which we multiplied by our own heat capacities. For 19 oxide and nitride films the median was 0.8 too, but that range was 0.5 to 1.6, and it predicted the changes between one laboratory's films no better than assuming none. In–Zn and In–Ga–Zn oxides read 0.45 to 0.75, and no oxide of Hf or Zr could be checked. Other temperatures are nearly unchecked, and the cold values can be much lower still, as Si₃N₄'s was at 100 K.", "at_300_k_w_per_m_k": 0.689, "along_x_y_and_z_at_300_k_w_per_m_k": [0.701, 0.674, 0.693], "by_temperature_w_per_m_k": {"100 K": 0.351, "150 K": 0.473, "200 K": 0.568, "250 K": 0.638, "300 K": 0.689, "400 K": 0.753, "500 K": 0.789, "600 K": 0.811}}, "dielectric_response": {"method": "Perturbation theory in r²SCAN+rVV10 by our DFT code, on a shifted 2×2×2 mesh, with the ions' part from the harmonic modes at Γ. One soft mode can dominate that part in a cell.", "known_error": "These weren't themselves checked against measurements. In 356 oxide cells both constants were a median 2% above those of a method in VASP, whose static constant erred by about 25% against measured oxides. That one was 1.6 to 1.8 times too high for five of nine films with much La or Zr, and only 0.4 to 0.6 of the four highest measured constants, those of Nb₂O₅, SrTa₂O₆, LaLuO₃ and a bismuth borate.", "electronic_dielectric_constant": 5.29, "static_dielectric_constant": 21.1, "mean_born_charges_e": {"Al": 2.96, "Hf": 4.54, "La": 4.23, "N": -3.15, "O": -2.64}}, "run_times": ["r²SCAN+rVV10 relaxation, perturbation theory with a field and Allen–Feldman sums in our DFT code (101 atoms): 1,113 s on 16 vCPUs (AMD EPYC)."]}